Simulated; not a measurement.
{"formula": "Sr2Zn(BO3)2", "space_group": "C2/m", "property": "spin–orbit splittings at the band edges", "method": {"name": "r²SCAN with spin–orbit coupling", "program": "dft", "known_error": "In our tests on 11 semiconductors with no atom heavier than tellurium, r²SCAN's split-off energies were typically 5% under the measured ones (in Carrier and Wei, arXiv:cond-mat/0403409), while its gaps are usually too narrow, and its spin splittings have had only one test against measurement (Sakano et al., arXiv:1205.3005)."}, "notes": ["The bands, and so the gap, were made self-consistent with spin–orbit coupling, with no atom moved.", "The crystal has an inversion, which with time reversal keeps every level twofold, so no band's spins are split.", "The remaining notes are on the crystal's structure and ground state.", "The gap in r²SCAN is typically 20 to 30% too narrow, by our tests."], "structure": {"cell": {"a": 9.151, "b": 5.118, "c": 6.075, "beta": 117.88}, "sites": [["Sr", "4i", 0.2071, 0, 0.6866], ["Zn", "2a", 0, 0, 0], ["B", "4i", 0.4432, 0, 0.2366], ["O", "4i", 0.2772, 0, 0.1628], ["O", "8j", 0.0299, 0.2677, 0.2727]], "relaxed_in": "r²SCAN", "starting_structure": "a calculated one from the Open Quantum Materials Database"}, "values": {"r²SCAN_gap_without_the_coupling_eV": 4.63, "r²SCAN_gap_with_the_coupling_eV": 4.63, "valence_top_at": "Γ", "conduction_bottom_at": "Γ", "valence_spin_splitting_meV": 0, "valence_spin_splitting_coefficient_α_eV_Å": 0, "conduction_spin_splitting_meV": 0, "conduction_spin_splitting_coefficient_α_eV_Å": 0}, "ground_state": {"method": "r²SCAN", "program": "dft", "energy_above_hull_meV_per_atom": 10, "magnetic_order": "none"}, "notes_on_the_results": {"notes": ["Without the coupling, neither edge is a threefold level that lies clear of the other bands, so no split-off energy is given."]}, "run_times": {"this_property": ["r²SCAN+SOC single point with band energies (11 atoms, 72 k-points, with a search for the band edges over many further k-points): 10 s on 16 vCPUs (AMD EPYC)."]}}